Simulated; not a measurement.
{"formula": "LiAg2Cl6", "space_group": "P2_1/c", "property": "relaxed structure and formation energy", "method": {"name": "r²SCAN+rVV10", "program": "dft"}, "notes": ["A learned potential took the relaxation's first steps, and DFT finished it. No distortion of lower symmetry was looked for, except any that an order of spins or orbitals brings, so the crystal may be unstable against one.", "The hull is built from a list of measured and predicted phases of these elements, in the same method. Most of those were relaxed by a learned potential and then loosely by DFT, which in a few left the potential's cell as it was.", "In our tests the cohesive energies of 22 transition metals missed by 0.4 eV per atom on average, and a compound carries its elements' errors in proportion.", "The states at the Fermi level are averaged over about 0.1 eV.", "A label such as Cl1 counts that element's sites, in the structure's order.", "The formation energy is relative to bcc Li, fcc Ag and Cl₂ molecules.", "Our list of phases has no other structure of this formula, so none was compared."], "caution": "Some of these results are doubtful; see the notes after them.", "values": {"formation_energy_eV_per_atom": -0.833, "energy_above_hull_meV_per_atom": 46, "cohesive_energy_eV_per_atom": 2.59, "band_gap_eV": 0.0, "states_at_fermi_level_per_eV_per_atom": 0.49, "unenhanced_sommerfeld_coefficient_mJ_per_K2_per_mol_of_atoms": 1.15, "density_g_per_cm3": 3.59, "volume_Å3_per_atom": 22.34, "magnetic_order": "none", "dimensions_of_bonding": 3, "is_polar": false, "nearest_neighbours_Å": {"Ag–Cl": 2.37, "Li–Cl": 2.37}, "neighbours": {"Li": "6 Cl (2 at 2.37, 2 at 2.40 and 2 at 2.96 Å) [LiCl₆ octahedron, uneven bonds]", "Ag": "6 Cl (4 at 2.37 to 2.43 and 2 at 2.88 to 2.96 Å) [AgCl₆ octahedron, uneven bonds, angles 84 to 96°]", "Cl1": "2 Ag at 2.37 and 2.88 Å and 1 Li at 2.40 Å", "Cl2": "1 Li at 2.37 Å and 2 Ag at 2.38 and 2.96 Å", "Cl3": "2 Ag at 2.43 Å (128° apart) and 1 Li at 2.96 Å"}, "shortest_distances_of_other_pairs_Å": {"Li–Ag": 3.44, "Ag–Ag": 3.98}, "lowest_mixture_of_other_formulas": [{"formula": "Ag3Cl5", "space_group": "C2/m", "share_of_atoms": 0.593, "formation_energy_eV_per_atom": -0.621, "structure_is_by_analogy": true}, {"formula": "LiCl", "space_group": "Fm-3m", "share_of_atoms": 0.222, "formation_energy_eV_per_atom": -2.126, "structure_is_from": "the Materials Project"}, {"formula": "Cl2", "space_group": "Cmce", "share_of_atoms": 0.185, "formation_energy_eV_per_atom": -0.207, "structure_is_from": "the Materials Project"}], "energy_above_that_mixture_meV_per_atom": 46}, "structure": {"cell": {"a": 6.162, "b": 5.638, "c": 12.426, "beta": 111.3}, "sites": [["Li", "2a", 0, 0, 0], ["Ag", "4e", 0.3327, 0.0239, 0.8299], ["Cl", "4e", 0.039, 0.7314, 0.3456], ["Cl", "4e", 0.3031, 0.2441, 0.9875], ["Cl", "4e", 0.3617, 0.7044, 0.17]], "relaxed_in": "r²SCAN+rVV10", "before_relaxation": {"source": "a calculated one from the Alexandria database", "space_group": "P2_1/c", "cell": {"a": 6.402, "b": 5.78, "c": 12.845, "beta": 106.39}, "sites": [["Li", "2a", 0, 0, 0], ["Ag", "4e", 0.3369, 0.0328, 0.8305], ["Cl", "4e", 0.0529, 0.7186, 0.3483], ["Cl", "4e", 0.2972, 0.2362, 0.9858], ["Cl", "4e", 0.3795, 0.6851, 0.1748]]}}, "notes_on_the_results": {"notes": ["Through its 6 Cl, Li shares edges with 4 Ag, and corners with 4 Ag. Through its 6 Cl, Ag shares edges with 2 Li and 1 Ag, and corners with 2 Li and 4 Ag (Ag–Cl–Ag 128 to 130°).", "The crystal's strongest bonds, judged by their lengths, formed layers before its relaxation, and now form a three-dimensional network. A bond that joins them, Ag–Cl, has shortened from 3.21 to 2.88 Å.", "No lower state came from starting with parallel or opposed spins. The first, coarse run had moments, which died in the relaxation.", "By the formula's charges, there are holes on its Ag or its anions, which r²SCAN+rVV10 may spread too far. So the real crystal may have moments or a gap, as most other salts with such holes do in our calculations."], "on_the_method": {"known_error": "On compounds with a large volume per atom in our tests, it missed measured formation enthalpies by 0.06 eV per atom and volumes by 1.7% on average. Its competing phases and elements may have used any of our builds. Put on one zero, their energies agreed within 0.13 meV per atom in nine of ten, but about one magnetic run in fifty ended in another state."}}, "run_times": {"relaxation_and_ground_state": ["The learned potential PET-MAD, first guess at the structure, which DFT may not use (18 atoms): 13 s on 4 vCPUs (AMD EPYC).", "r²SCAN+rVV10 single point, 15 runs: from 9 s (18 atoms, 48 k-points, spin-polarised, light settings) to 31 s (36 atoms, 24 k-points, spin-polarised, light settings) on 16 vCPUs (Intel Xeon), summing to 4.7 min.", "r²SCAN+rVV10 single point (18 atoms, 48 k-points, light settings): 25 s on 4 vCPUs (Intel Xeon).", "r²SCAN+rVV10 relaxation, 2 runs (18 atoms, 100 k-points, spin-polarised, 9 steps): 78 to 79 s each on 16 vCPUs (Intel Xeon).", "r²SCAN+rVV10 single point with band energies (18 atoms, 120 k-points, bands at 180 k-points): 25 s on 16 vCPUs (Intel Xeon).", "Together these used 2.1 vCPU-hours."]}}